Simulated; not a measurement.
{"material": "amorphous SiO₂/largely crystalline HfO₂ with an oxide layer of 50% In and 50% Zr", "family": "dipole layers between amorphous silica and largely crystalline hafnia", "design": {"dopant": "Zr", "codopant": "In", "share": 50}, "added_cations_1e14_per_cm2": {"In": 3.63, "Zr": 3.63}, "method": "Learned potentials made this structure. NEP89 quenched the two films, and PET-MAD relaxed them, and then, with every mass set to 25 u, melted the middle of the stack at 5000 K, held it at 3200 K for 4.5 ps, cooled it to 1400 K in 9 ps and then to 100 K, and relaxed it. r²SCAN at 500 eV (PAW, Γ point, dipole correction) then relaxed it for up to 12 steps, towards 0.12 eV/Å. Atoms tagged 0 stayed where the potentials put them, and those tagged 2 moved as one body. The undoped stacks' and crystalline oxides' values were calculated beforehand in the DFT code, with the same PAW files. A threshold shift is the vacuum step of a blank, which is the same stack with a layer of HfO₂, less this stack's.", "check_against_measurements": "This method missed its check: for six elements, differences between mean shifts were 0.32 V off, where 0.25 was allowed and predicting no change gives 0.44. That supports a large change's direction, and not its size. The other quantities are unchecked. No measured shift was compared for In. No measured shift was compared for Zr.", "limits": "There is no silicon channel, gate metal or fixed charge, and the layer was put at the interface by hand. The potentials have no explicit long-range electrostatics. PET-MAD's energies favour large dipoles more than r²SCAN's do, so it probably exaggerates differences between layers. The slab's free faces can set its gap. The melt's height is fixed by an assumed volume for each oxide, which the added thickness mostly repeats.", "note": "This is one small glass. Its step scatters from glass to glass by 0.6 to 1.2 V, depending on the layer, so only the mean of many is a prediction. A state's shares are as the DFT code divides it among the atoms, and another division would give other shares.", "zero_of_the_shifts": "The blank only adds HfO₂ to HfO₂, which should shift nothing, yet its vacuum step lies 0.26 ± 0.05 V from that of the stack with no layer, for an unknown cause. So the zero of these shifts is unsure by about that much, and those from the blank were mostly more negative than the measured ones. This layer's mean shift is negative from the blank and positive from the stack with no layer, so the calculation doesn't show which way it moves a threshold.", "threshold_shift_of_all_cells_V": {"mean": -0.121, "standard_error": 0.066, "cells": 128, "mean_from_the_stack_with_no_layer": 0.144}, "r2SCAN": {"vacuum_step_hafnia_less_silica_eV": -2.06, "slab_gap_eV": 3.363, "highest_filled_state_shares": {"O": 0.92, "Si": 0.01, "Hf": 0.01, "In": 0.01, "Zr": 0.05}, "lowest_empty_state_shares": {"O": 0.5, "Si": 0.01, "Hf": 0.1, "In": 0.32, "Zr": 0.07}, "threshold_shift_V": 1.109, "largest_force_left_eV_per_angstrom": 0.078, "dopants": {"In": {"effective_coordination_number": 5.36, "oxygen_bond_angstrom": 2.169, "share_of_its_oxygens_on_Si": 0.22, "share_of_its_oxygens_on_Hf": 0.67}, "Zr": {"effective_coordination_number": 4.47, "oxygen_bond_angstrom": 2.041, "share_of_its_oxygens_on_Si": 0.26, "share_of_its_oxygens_on_Hf": 0.74}}, "Si_O_Si_bridges": 42, "oxygens_on_one_Si": 12, "O_O_bonds": 0}, "structure_from_the_learned_potentials": {"cell_angstrom": [10.5, 10.5, 29.0], "elements": "O O O O Si O O Si O O O Si O O Si O O Si O O O O O O O O O O Si O Si O Si O O Si O Si O O O O Si O Si O O Si O O Si Si Si O O Si O O O O O Si Si O Si Si O Si Si Si O O O O O O O O O O Hf Hf Hf Hf Hf O Hf O O Hf Hf O O O O O O O O Hf O O O Hf Hf O Hf O O Hf Hf O Hf O O Hf O O O O O O Hf O O Hf Hf Hf O O Hf Hf Hf O Hf O O O O O O O O O O O O In In Zr Zr O Zr In Zr O O O O O O O O O O In", "tags": "0100001010110000100011001011011001110111011010101010100011111110001101102121212122212111221212222211221212211112222121111221121121112222111112211111111111111111111111", "positions_angstrom": [[1.927, 1.31, 7.635], [8.353, 9.924, 12.766], [3.949, 4.829, 5.864], [0.362, 1.265, 5.514], [1.901, 1.433, 6.002], [4.692, 8.739, 5.379], [4.127, 6.567, 11.576], [2.369, 4.428, 5.994], [2.29, 7.824, 16.797], [0.579, 6.617, 7.437], [0.163, 7.812, 18.343], [7.509, 6.364, 11.005], [9.398, 4.539, 7.215], [5.057, 4.369, 8.064], [8.849, 8.543, 6.059], [2.846, 0.21, 5.487], [10.42, 1.495, 13.415], [0.757, 1.27, 8.751], [10.086, 7.746, 5.338], [2.122, 8.178, 5.858], [8.977, 1.488, 11.214], [8.34, 3.11, 13.151], [7.41, 8.107, 5.426], [7.438, 3.297, 8.44], [5.274, 3.288, 10.381], [5.612, 6.641, 6.673], [4.843, 7.974, 9.554], [2.481, 8.488, 10.607], [5.364, 5.053, 6.633], [1.052, 3.784, 15.282], [3.894, 3.08, 11.244], [6.166, 9.104, 7.498], [8.04, 3.655, 6.963], [2.562, 3.682, 10.513], [0.366, 5.112, 9.589], [9.047, 8.399, 9.241], [9.86, 1.13, 7.947], [9.615, 2.454, 12.385], [3.915, 1.44, 11.403], [0.451, 2.648, 9.451], [2.357, 2.89, 5.44], [8.3, 9.696, 9.985], [0.894, 7.063, 17.035], [6.804, 4.389, 6.152], [7.891, 4.647, 13.526], [1.598, 4.3, 7.449], [0.398, 9.387, 11.987], [5.981, 8.136, 6.19], [6.498, 0.499, 11.584], [1.528, 5.65, 5.239], [4.969, 0.276, 11.061], [9.491, 1.085, 6.359], [6.153, 4.058, 9.242], [8.904, 10.156, 5.908], [3.611, 9.394, 7.685], [0.962, 7.053, 5.92], [6.719, 7.536, 11.815], [0.125, 8.51, 9.488], [8.541, 7.079, 9.999], [1.239, 0.247, 9.891], [6.684, 5.374, 10.016], [8.086, 0.14, 11.299], [3.977, 7.987, 10.938], [8.875, 8.168, 7.633], [4.966, 9.235, 8.576], [0.256, 5.11, 7.953], [2.558, 6.747, 13.917], [0.948, 3.814, 10.398], [3.306, 9.262, 6.086], [1.076, 9.268, 10.543], [5.081, 0.074, 9.467], [8.444, 2.309, 6.139], [2.731, 6.564, 23.699], [4.379, 5.071, 17.999], [2.726, 1.315, 23.702], [6.144, 2.369, 16.121], [6.228, 9.004, 23.758], [8.224, 5.486, 12.167], [4.476, 1.354, 21.748], [9.413, 10.256, 15.744], [9.729, 5.193, 22.228], [4.479, 2.608, 23.332], [0.98, 7.856, 23.329], [8.386, 6.679, 15.977], [7.977, 7.857, 23.329], [4.02, 9.482, 16.294], [1.087, 6.519, 19.732], [9.732, 0.278, 19.777], [7.978, 1.357, 21.747], [0.979, 2.606, 23.33], [1.167, 1.261, 19.454], [2.729, 9.005, 23.761], [6.335, 4.815, 13.974], [0.98, 4.078, 21.942], [0.975, 1.356, 21.746], [2.729, 3.756, 23.759], [9.727, 6.561, 23.7], [7.976, 6.607, 21.745], [1.158, 5.577, 17.72], [10.314, 10.079, 13.751], [6.227, 6.564, 23.7], [9.729, 3.752, 23.753], [9.792, 5.534, 20.122], [2.731, 10.443, 22.233], [7.793, 1.397, 19.646], [6.228, 1.315, 23.702], [6.228, 5.193, 22.229], [2.755, 0.028, 20.067], [0.762, 2.806, 18.07], [4.478, 6.421, 19.477], [4.643, 1.584, 19.706], [7.978, 9.33, 21.942], [6.229, 10.444, 22.232], [9.729, 9.001, 23.753], [6.229, 3.755, 23.756], [8.096, 4.813, 19.369], [4.476, 6.605, 21.743], [6.191, 0.219, 20.175], [6.259, 5.513, 20.039], [1.206, 10.336, 17.977], [2.844, 2.538, 19.621], [4.478, 4.078, 21.942], [4.478, 7.855, 23.33], [6.461, 6.297, 16.545], [8.773, 5.185, 17.533], [7.979, 2.608, 23.33], [7.78, 1.094, 15.94], [4.553, 0.994, 16.018], [4.479, 9.328, 21.943], [2.674, 5.301, 20.062], [10.209, 3.847, 16.679], [3.112, 9.325, 18.262], [9.73, 10.443, 22.23], [0.982, 9.329, 21.943], [2.729, 5.193, 22.229], [7.978, 4.08, 21.941], [6.233, 2.705, 19.308], [5.017, 7.907, 14.387], [8.858, 3.049, 19.397], [7.958, 0.507, 17.81], [1.503, 9.648, 14.547], [9.729, 1.311, 23.702], [0.978, 6.604, 21.745], [7.79, 7.885, 14.518], [3.798, 3.725, 12.729], [4.897, 8.083, 18.408], [3.572, 1.325, 14.38], [5.599, 4.444, 16.217], [5.908, 8.362, 16.547], [6.556, 8.779, 13.345], [2.908, 8.333, 14.825], [4.337, 0.542, 18.063], [9.589, 9.638, 17.709], [4.414, 5.791, 13.411], [2.806, 3.18, 14.6], [8.096, 8.332, 17.323], [0.166, 3.567, 11.814], [3.408, 2.641, 16.548], [10.387, 7.149, 15.834], [2.666, 7.772, 19.542], [3.891, 4.763, 15.164], [4.591, 9.333, 11.819], [6.307, 10.294, 15.243], [8.803, 5.085, 14.803], [8.983, 2.578, 16.008], [2.665, 3.91, 18.068]]}, "structure_after_r2SCAN": {"cell_angstrom": [10.5, 10.5, 29.0], "elements": "O O O O Si O O Si O O O Si O O Si O O Si O O O O O O O O O O Si O Si O Si O O Si O Si O O O O Si O Si O O Si O O Si Si Si O O Si O O O O O Si Si O Si Si O Si Si Si O O O O O O O O O O Hf Hf Hf Hf Hf O Hf O O Hf Hf O O O O O O O O Hf O O O Hf Hf O Hf O O Hf Hf O Hf O O Hf O O O O O O Hf O O Hf Hf Hf O O Hf Hf Hf O Hf O O O O O O O O O O O O In In Zr Zr O Zr In Zr O O O O O O O O O O In", "tags": "0100001010110000100011001011011001110111011010101010100011111110001101102121212122212111221212222211221212211112222121111221121121112222111112211111111111111111111111", "positions_angstrom": [[1.927, 1.31, 7.635], [8.571, 9.932, 12.72], [3.949, 4.829, 5.864], [0.362, 1.265, 5.514], [1.901, 1.433, 6.002], [4.692, 8.739, 5.379], [4.234, 6.529, 11.557], [2.369, 4.428, 5.994], [2.746, 7.761, 16.729], [0.579, 6.617, 7.437], [0.669, 7.706, 18.305], [7.619, 6.293, 10.914], [9.398, 4.539, 7.215], [5.057, 4.369, 8.064], [8.849, 8.543, 6.059], [2.846, 0.21, 5.487], [10.585, 1.375, 13.319], [0.757, 1.27, 8.751], [10.086, 7.746, 5.338], [2.122, 8.178, 5.858], [9.064, 1.48, 11.146], [8.496, 2.989, 13.172], [7.41, 8.107, 5.426], [7.438, 3.297, 8.44], [5.342, 3.261, 10.375], [5.612, 6.641, 6.673], [4.938, 7.959, 9.54], [2.597, 8.463, 10.503], [5.364, 5.053, 6.633], [1.429, 3.627, 15.463], [3.973, 3.033, 11.24], [6.166, 9.104, 7.498], [8.04, 3.655, 6.963], [2.634, 3.613, 10.51], [0.427, 5.102, 9.591], [9.134, 8.367, 9.215], [9.86, 1.13, 7.947], [9.757, 2.372, 12.346], [4.026, 1.399, 11.451], [0.484, 2.65, 9.45], [2.357, 2.89, 5.44], [8.402, 9.651, 9.976], [1.373, 6.96, 16.974], [6.804, 4.389, 6.152], [8.077, 4.565, 13.387], [1.598, 4.3, 7.449], [0.526, 9.208, 11.909], [5.981, 8.136, 6.19], [6.606, 0.378, 11.602], [1.528, 5.65, 5.239], [5.055, 0.215, 11.095], [9.491, 1.085, 6.359], [6.164, 4.058, 9.219], [8.904, 10.156, 5.908], [3.611, 9.394, 7.685], [0.962, 7.053, 5.92], [6.907, 7.449, 11.811], [0.222, 8.481, 9.386], [8.667, 7.018, 9.942], [1.251, 0.236, 9.888], [6.688, 5.405, 9.937], [8.212, 0.116, 11.268], [4.07, 7.947, 10.917], [8.875, 8.168, 7.633], [4.966, 9.235, 8.576], [0.256, 5.11, 7.953], [2.843, 6.753, 13.941], [1.022, 3.803, 10.39], [3.306, 9.262, 6.086], [1.177, 9.211, 10.451], [5.112, 0.055, 9.494], [8.444, 2.309, 6.139], [3.325, 6.443, 23.628], [4.927, 4.99, 17.937], [3.321, 1.194, 23.631], [6.618, 2.323, 16.064], [6.823, 8.884, 23.686], [8.34, 5.291, 11.96], [5.07, 1.234, 21.676], [9.847, 10.179, 15.671], [10.324, 5.072, 22.156], [5.074, 2.487, 23.261], [1.574, 7.736, 23.258], [8.853, 6.59, 15.836], [8.572, 7.736, 23.258], [4.431, 9.447, 16.216], [1.638, 6.431, 19.661], [10.296, 0.208, 19.774], [8.572, 1.236, 21.676], [1.574, 2.486, 23.259], [1.762, 1.093, 19.434], [3.324, 8.884, 23.69], [6.536, 4.736, 13.868], [1.575, 3.958, 21.87], [1.569, 1.235, 21.674], [3.324, 3.635, 23.688], [10.322, 6.44, 23.628], [8.571, 6.486, 21.674], [1.665, 5.481, 17.673], [10.596, 9.956, 13.668], [6.822, 6.443, 23.628], [10.324, 3.632, 23.682], [10.37, 5.364, 20.055], [3.326, 10.322, 22.162], [8.399, 1.331, 19.577], [6.823, 1.194, 23.631], [6.823, 5.072, 22.157], [3.36, -0.119, 20.013], [1.372, 2.652, 18.178], [5.039, 6.34, 19.396], [5.254, 1.473, 19.645], [8.573, 9.209, 21.87], [6.823, 10.323, 22.161], [10.324, 8.88, 23.682], [6.824, 3.634, 23.685], [8.626, 4.762, 19.286], [5.071, 6.484, 21.671], [6.818, 0.122, 20.097], [6.817, 5.453, 19.971], [1.752, 10.217, 17.935], [3.461, 2.399, 19.621], [5.073, 3.957, 21.871], [5.073, 7.734, 23.258], [6.942, 6.228, 16.425], [9.279, 5.203, 17.467], [8.574, 2.487, 23.259], [8.262, 1.076, 15.867], [5.035, 0.934, 15.968], [5.073, 9.207, 21.872], [3.232, 5.192, 19.992], [10.669, 3.673, 16.941], [3.644, 9.224, 18.192], [10.325, 10.322, 22.159], [1.577, 9.208, 21.872], [3.324, 5.072, 22.158], [8.573, 3.959, 21.869], [6.829, 2.651, 19.362], [5.373, 7.846, 14.371], [9.398, 2.998, 19.0], [8.512, 0.459, 17.742], [1.868, 9.671, 14.349], [10.324, 1.19, 23.631], [1.572, 6.483, 21.674], [8.183, 7.904, 14.468], [3.916, 3.701, 12.717], [5.428, 7.982, 18.297], [4.017, 1.278, 14.36], [6.012, 4.402, 16.086], [6.378, 8.29, 16.43], [6.87, 8.725, 13.315], [3.267, 8.372, 14.757], [4.931, 0.421, 18.013], [10.055, 9.517, 17.598], [4.61, 5.733, 13.374], [3.15, 3.081, 14.657], [8.584, 8.257, 17.247], [0.268, 3.534, 11.816], [3.889, 2.545, 16.562], [10.845, 7.108, 15.788], [3.23, 7.652, 19.469], [4.204, 4.694, 15.17], [4.657, 9.273, 11.832], [6.755, 10.236, 15.231], [9.043, 5.116, 14.553], [9.426, 2.574, 16.024], [3.227, 3.808, 18.097]]}, "run_times": ["melt and quench of 2 cells with the learned potential PET-MAD, 64 runs (166 atoms): 2,356 to 4,833 s each on 4 vCPUs (AMD EPYC, Intel Xeon).", "r²SCAN relaxation, 128 runs (166 atoms): 92 to 1,070 s each on 16 vCPUs (AMD EPYC, Intel Xeon).", "HSE06 single point, 4 runs (166 atoms): 469 to 972 s each on 16 vCPUs (AMD EPYC, Intel Xeon)."]}